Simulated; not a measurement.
{"formula": "K2Li14Zr3O14", "space_group": "Immm", "property": "electric field gradients and quadrupole couplings", "method": {"name": "r²SCAN", "program": "dft", "known_error": "In our tests on 74 crystals, 83 quadrupole couplings of various elements lay typically 10% from the measured ones, and within 25% four times in five, though small ones can be far off."}, "notes": ["The gradients are for atoms at rest. Vzz is the tensor's principal value of largest size. A coupling is the size of eQVzz/h, for the isotope's tabulated quadrupole moment Q (Stone, IAEA, INDC(NDS)-0833, 2021). A site's number counts its element's sites in the structure's order.", "The remaining notes are on the crystal's structure and ground state.", "The gap in r²SCAN is typically 20 to 30% too narrow, by our tests."], "caution": "Some of these results are doubtful; see the notes after them.", "structure": {"cell": {"a": 7.25, "b": 7.773, "c": 12.468}, "sites": [["K", "4e", 0.2623, 0, 0], ["Li", "4g", 0, 0.3458, 0], ["Li", "8l", 0, 0.3581, 0.2706], ["Li", "16o", 0.2274, 0.3411, 0.1354], ["Zr", "2c", 0.5, 0.5, 0], ["Zr", "4i", 0, 0, 0.2277], ["O", "4f", 0.2121, 0.5, 0], ["O", "8l", 0, 0.1799, 0.3721], ["O", "8l", 0, 0.2093, 0.129], ["O", "8m", 0.2863, 0, 0.2453]], "relaxed_in": "r²SCAN", "starting_structure": "a measured one from the Crystallography Open Database"}, "values": {"sites": {"K": {"Vzz_1e21_V_per_m2": -2.01, "asymmetry": 0.18, "isotope": "39K", "quadrupole_coupling_size_MHz": 2.93, "highest_NQR_line_MHz": 1.47}, "Li1": {"Vzz_1e21_V_per_m2": 0.088, "asymmetry": 0.57, "Vzz_axis": "along a", "isotope": "7Li", "quadrupole_coupling_size_MHz": 0.085, "highest_NQR_line_MHz": 0.045}, "Li2": {"Vzz_1e21_V_per_m2": 0.21, "asymmetry": 0.02, "Vzz_axis": "at 88° to its shortest bond (to O)", "isotope": "7Li", "quadrupole_coupling_size_MHz": 0.207, "highest_NQR_line_MHz": 0.103}, "Li3": {"Vzz_1e21_V_per_m2": -0.149, "asymmetry": 0.9, "Vzz_axis": "at 77° to its shortest bond (to O)", "isotope": "7Li", "quadrupole_coupling_size_MHz": 0.144, "highest_NQR_line_MHz": 0.081}, "Zr1": {"Vzz_1e21_V_per_m2": 7.32, "asymmetry": 0.2, "isotope": "91Zr", "quadrupole_coupling_size_MHz": 31.1, "highest_NQR_line_MHz": 9.27}, "Zr2": {"Vzz_1e21_V_per_m2": 8.22, "asymmetry": 0.9, "isotope": "91Zr", "quadrupole_coupling_size_MHz": 35.0, "highest_NQR_line_MHz": 9.41}, "O1": {"Vzz_1e21_V_per_m2": -2.27, "asymmetry": 0.43, "isotope": "17O", "quadrupole_coupling_size_MHz": 1.41, "highest_NQR_line_MHz": 0.408}, "O2": {"Vzz_1e21_V_per_m2": 1.57, "asymmetry": 0.84, "isotope": "17O", "quadrupole_coupling_size_MHz": 0.969, "highest_NQR_line_MHz": 0.263}, "O3": {"Vzz_1e21_V_per_m2": 1.45, "asymmetry": 0.75, "isotope": "17O", "quadrupole_coupling_size_MHz": 0.896, "highest_NQR_line_MHz": 0.247}, "O4": {"Vzz_1e21_V_per_m2": -1.55, "asymmetry": 0.3, "isotope": "17O", "quadrupole_coupling_size_MHz": 0.957, "highest_NQR_line_MHz": 0.282}}}, "ground_state": {"method": "r²SCAN", "program": "dft", "energy_above_hull_meV_per_atom": 0, "magnetic_order": "none"}, "notes_on_the_results": {"notes": ["Where the asymmetry is near 1, Vzz's sign and axis say little."]}, "run_times": {"this_property": ["r²SCAN single point with electric field gradients (33 atoms, 5×5×5 k-mesh): 11 s on 16 vCPUs (AMD EPYC)."]}}